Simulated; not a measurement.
{"pair": "Cd–Sb", "atomic_numbers": [48, 51], "series": ["Short-range repulsion between Cd and another atom", "Short-range repulsion between Sb and another atom"], "about": "The energy of two neutral atoms as they're pushed together, over that of the separate atoms in the same method. It sets how an ion scatters and slows in plasma etching, sputtering and implantation. Each value is that of the lowest electronic state found with the nuclei at rest. A real collision can be too fast to stay in that state, and can eject electrons, and in a solid the neighbours change the last few eV.", "method": "All-electron calculations in PySCF, spin-unrestricted, with scalar relativity (spin-free X2C), Gaussian nuclei, density fitting and no spin–orbit coupling. The basis is Dyall's uncontracted all-electron triple-zeta one, to which we added even-tempered diffuse functions, and d and f functions in its gaps. It has no counterpoise correction. Of the functionals, r²SCAN is the main one, and only ωB97M-V has a term for dispersion.", "search": "At each distance r²SCAN searched the spins and the numbers of filled σ, π, δ and φ orbitals, in the like double-zeta basis, with real orbitals and the symmetry C2v. It moved one electron at a time, tried the neighbouring distances' configurations and orbitals, and tried opposite spins on the two atoms. The other methods ranked up to twelve of its configurations within 2 eV of its lowest, in that basis. Its own lowest few and each of theirs were then run in the triple-zeta basis, where each method gives its lowest. They all start from r²SCAN's orbitals, so they can miss a state that it puts higher or lacks, as where Hartree–Fock would part the two spins further, or slide into another of the same symmetry. No solution's stability was tested, so one may be a saddle point, and too high. For each free atom, up to eight within 2 eV were run in every method. A d-block atom was also run from every high-spin filling of its s and d orbitals, and of their hybrids. Under about 100 eV, Hartree–Fock then made a like search of its own for the pair, and gives the lower of its two results. MP2 and CCSD(T) weren't run on that search's states.", "correlated_methods": "CCSD(T) is unrestricted MP2 in the triple-zeta basis, plus the difference between CCSD(T) and MP2 in the double-zeta one, without its highest empty orbitals. For the pair it's the lowest over the configurations that are lowest in r²SCAN, ωB97M-V or MP2. A run with an amplitude over 0.6 has broken down, and isn't counted, for the pair or for an atom. CCSD(T) also needs the same Hartree–Fock determinant in both bases. So under 100 eV it isn't given where a jump in the difference between their MP2 correlation energies suggests otherwise, as at about 0.2% of points. MP2 and CCSD(T) correlate the outer 27 of the 99 electrons, and are given only at distances where a gap still lies between those and the rest. In MP2 tests of four heavy pairs that freeze shallow shells, that raised the repulsion by up to 4% at 20 to 110 eV, and by up to 16% at a few eV.", "formulas": "ZBL, Kr–C and Molière aren't calculations of this pair. They're the general screened Coulomb formulas that simulators of sputtering and implantation use, with the last two on Firsov's screening length, as in SDTrimSP's manual (Mutzke et al., report IPP 2019-02).", "numerical_checks": "A sample of 89 pairs was searched again, about twice as widely. Atoms with open d shells are the hardest to search, and there is one such atom in 39 of those pairs, and two in 14. Of the sample's 1845 distances, the second search was over 0.05 eV lower at 5 (at worst by 0.08 eV, for Mg–La at 2.2 Å, or 4% of its energy of 2.11 eV), and the first at 4 (at worst by 0.12 eV, for Br–Zr at 2 Å, or 7.1% of its energy of -1.67 eV). At 24 test geometries of 12 pairs, a much finer grid, exact integrals on the same density, and dropping fewer nearly dependent functions each moved r²SCAN's repulsion by at most 0.004 eV, and at most 0.7%.", "lab_check": "This sort of pair hasn't been checked against measurements, which we have only for pairs of noble gases. Pairs of noble gases missed our check against 26 curves of 14 pairs, which were fitted to the scattering of fast beams between 1954 and 1974, and mostly come from one review (Leonas, Sov. Phys. Usp. 15, 266 (1973)). At the middles of those curves, from 0.4 to 78 eV, r²SCAN's closest approach is off by a mean 5.4% (the mark was 5%, the signed mean is +3.7% and the worst 13%), CCSD(T)'s by 5.4% and the ZBL formula's by 9.7%. In its changes between pairs, of a mean 0.61 Å, r²SCAN is off by 21% (the mark was a third), with the right sign in 219 of the 222 over 0.1 Å.", "free_atoms_in_r²SCAN": {"Cd": {"spin": 0, "highest_filled_level_eV": -5.84}, "Sb": {"spin": 3, "highest_filled_level_eV": -5.83}}, "energies_eV": [{"distance_Å": 0.35, "r²SCAN": 9158.8, "LDA": 9132.0, "PBE0": 9152.6, "ωB97M-V": 9158.2, "Hartree–Fock": 9174.0, "ZBL": 9424.6, "Kr–C": 8723.2, "Molière": 9845.9}, {"distance_Å": 0.4, "r²SCAN": 6356.7, "LDA": 6335.1, "PBE0": 6352.5, "ωB97M-V": 6357.1, "Hartree–Fock": 6371.1, "ZBL": 6501.5, "Kr–C": 5978.0, "Molière": 7055.9}, {"distance_Å": 0.45, "r²SCAN": 4616.7, "LDA": 4598.5, "PBE0": 4613.8, "ωB97M-V": 4617.8, "Hartree–Fock": 4631.6, "ZBL": 4611.6, "Kr–C": 4206.3, "Molière": 5165.2}, {"distance_Å": 0.5, "r²SCAN": 3439.4, "LDA": 3422.8, "PBE0": 3437.5, "ωB97M-V": 3441.1, "Hartree–Fock": 3456.6, "ZBL": 3345.7, "Kr–C": 3025.2, "Molière": 3840.7}, {"distance_Å": 0.6, "r²SCAN": 1957.2, "LDA": 1943.1, "PBE0": 1955.4, "ωB97M-V": 1958.6, "Hartree–Fock": 1974.3, "ZBL": 1856.0, "Kr–C": 1648.9, "Molière": 2195.1}, {"distance_Å": 0.7, "r²SCAN": 1132.1, "LDA": 1122.1, "PBE0": 1131.5, "ωB97M-V": 1134.0, "Hartree–Fock": 1145.9, "ZBL": 1085.2, "Kr–C": 947.7, "Molière": 1293.8}, {"distance_Å": 0.8, "r²SCAN": 689.2, "LDA": 681.9, "PBE0": 688.9, "ωB97M-V": 690.9, "Hartree–Fock": 699.5, "ZBL": 659.9, "Kr–C": 566.0, "Molière": 779.2}, {"distance_Å": 0.9, "r²SCAN": 438.9, "LDA": 433.2, "PBE0": 438.8, "ωB97M-V": 440.3, "Hartree–Fock": 446.6, "MP2": 441.9, "CCSD(T)": 443.0, "ZBL": 413.9, "Kr–C": 347.7, "Molière": 476.8}, {"distance_Å": 1.0, "r²SCAN": 283.1, "LDA": 278.4, "PBE0": 283.1, "ωB97M-V": 284.4, "Hartree–Fock": 290.5, "MP2": 284.6, "CCSD(T)": 286.1, "ZBL": 266.4, "Kr–C": 218.0, "Molière": 295.5}, {"distance_Å": 1.1, "r²SCAN": 182.0, "LDA": 178.3, "PBE0": 182.1, "ωB97M-V": 182.9, "Hartree–Fock": 187.5, "MP2": 182.6, "CCSD(T)": 183.8, "ZBL": 175.4, "Kr–C": 138.9, "Molière": 184.9}, {"distance_Å": 1.2, "r²SCAN": 117.1, "LDA": 114.2, "PBE0": 117.2, "ωB97M-V": 117.7, "Hartree–Fock": 121.0, "MP2": 117.2, "CCSD(T)": 118.0, "ZBL": 117.9, "Kr–C": 89.49, "Molière": 116.7}, {"distance_Å": 1.3, "r²SCAN": 75.73, "LDA": 73.33, "PBE0": 75.86, "ωB97M-V": 76.29, "Hartree–Fock": 79.13, "MP2": 75.46, "CCSD(T)": 76.28, "ZBL": 80.64, "Kr–C": 58.21, "Molière": 74.18}, {"distance_Å": 1.4, "r²SCAN": 49.27, "LDA": 47.27, "PBE0": 49.46, "ωB97M-V": 49.77, "Hartree–Fock": 52.25, "MP2": 48.92, "CCSD(T)": 49.65, "ZBL": 56.11, "Kr–C": 38.15, "Molière": 47.43}, {"distance_Å": 1.5, "r²SCAN": 32.29, "LDA": 30.57, "PBE0": 32.51, "ωB97M-V": 32.74, "Hartree–Fock": 35.01, "MP2": 31.95, "CCSD(T)": 32.6, "ZBL": 39.64, "Kr–C": 25.15, "Molière": 30.48}, {"distance_Å": 1.6, "r²SCAN": 21.25, "LDA": 19.72, "PBE0": 21.47, "ωB97M-V": 21.65, "Hartree–Fock": 23.79, "MP2": 20.96, "CCSD(T)": 21.53, "ZBL": 28.39, "Kr–C": 16.67, "Molière": 19.67}, {"distance_Å": 1.8, "r²SCAN": 9.124, "LDA": 7.897, "PBE0": 9.323, "ωB97M-V": 9.44, "Hartree–Fock": 11.38, "MP2": 9.022, "CCSD(T)": 9.425, "ZBL": 15.1, "Kr–C": 7.411, "Molière": 8.291}, {"distance_Å": 2.0, "r²SCAN": 3.72, "LDA": 2.713, "PBE0": 3.878, "ωB97M-V": 3.961, "Hartree–Fock": 5.68, "MP2": 3.836, "CCSD(T)": 4.046, "ZBL": 8.346, "Kr–C": 3.338, "Molière": 3.538}, {"distance_Å": 2.2, "r²SCAN": 1.352, "LDA": 0.516, "PBE0": 1.469, "ωB97M-V": 1.538, "Hartree–Fock": 2.738, "MP2": 1.704, "CCSD(T)": 1.701, "ZBL": 4.755, "Kr–C": 1.519, "Molière": 1.525}, {"distance_Å": 2.4, "r²SCAN": 0.425, "LDA": -0.284, "PBE0": 0.506, "ωB97M-V": 0.57, "Hartree–Fock": 1.217, "MP2": 0.837, "CCSD(T)": 0.782, "ZBL": 2.771, "Kr–C": 0.697, "Molière": 0.663}, {"distance_Å": 2.6, "r²SCAN": -0.129, "LDA": -0.438, "PBE0": -0.014, "ωB97M-V": 0.05, "Hartree–Fock": 0.523, "MP2": 0.319, "CCSD(T)": 0.234, "ZBL": 1.642, "Kr–C": 0.322, "Molière": 0.29}, {"distance_Å": 2.8, "r²SCAN": -0.323, "LDA": -0.575, "PBE0": -0.226, "ωB97M-V": -0.15, "Hartree–Fock": 0.246, "MP2": 0.127, "CCSD(T)": 0.012, "ZBL": 0.986, "Kr–C": 0.15, "Molière": 0.128}], "closest_approach": {"about": "The turning point of a head-on collision with that energy in the centre-of-mass frame, by interpolating each method's energies.", "values": [{"energy_eV": 1, "distance_Å": {"r²SCAN": 2.26, "LDA": 2.135, "PBE0": 2.279, "ωB97M-V": 2.293, "Hartree–Fock": 2.447, "MP2": 2.353, "CCSD(T)": 2.342, "ZBL": 2.794, "Kr–C": 2.307, "Molière": 2.301}, "formulas'_errors_in_%_of_r²SCAN's_distance": {"ZBL": 23.7, "Kr–C": 2.1, "Molière": 1.8}, "of_the_methods_but_Hartree–Fock": {"spread_in_%_of_r²SCAN's_distance": 9.6, "against_ZBL": "all stop the atoms closer together"}}, {"energy_eV": 3, "distance_Å": {"r²SCAN": 2.045, "LDA": 1.983, "PBE0": 2.055, "ωB97M-V": 2.06, "Hartree–Fock": 2.176, "MP2": 2.059, "CCSD(T)": 2.069, "ZBL": 2.37, "Kr–C": 2.027, "Molière": 2.039}, "formulas'_errors_in_%_of_r²SCAN's_distance": {"ZBL": 15.9, "Kr–C": -0.9, "Molière": -0.3}, "of_the_methods_but_Hartree–Fock": {"spread_in_%_of_r²SCAN's_distance": 4.2, "against_ZBL": "all stop the atoms closer together"}}, {"energy_eV": 10, "distance_Å": {"r²SCAN": 1.779, "LDA": 1.75, "PBE0": 1.783, "ωB97M-V": 1.786, "Hartree–Fock": 1.837, "MP2": 1.776, "CCSD(T)": 1.786, "ZBL": 1.938, "Kr–C": 1.726, "Molière": 1.756}, "formulas'_errors_in_%_of_r²SCAN's_distance": {"ZBL": 8.9, "Kr–C": -3.0, "Molière": -1.3}, "of_the_methods_but_Hartree–Fock": {"spread_in_%_of_r²SCAN's_distance": 2.0, "against_ZBL": "all stop the atoms closer together"}}, {"energy_eV": 30, "distance_Å": {"r²SCAN": 1.518, "LDA": 1.504, "PBE0": 1.519, "ωB97M-V": 1.521, "Hartree–Fock": 1.54, "MP2": 1.515, "CCSD(T)": 1.52, "ZBL": 1.583, "Kr–C": 1.458, "Molière": 1.504}, "formulas'_errors_in_%_of_r²SCAN's_distance": {"ZBL": 4.3, "Kr–C": -4.0, "Molière": -0.9}, "of_the_methods_but_Hartree–Fock": {"spread_in_%_of_r²SCAN's_distance": 1.1, "against_ZBL": "all stop the atoms closer together"}}, {"energy_eV": 100, "distance_Å": {"r²SCAN": 1.236, "LDA": 1.23, "PBE0": 1.236, "ωB97M-V": 1.237, "Hartree–Fock": 1.245, "MP2": 1.236, "CCSD(T)": 1.238, "ZBL": 1.243, "Kr–C": 1.175, "Molière": 1.234}, "formulas'_errors_in_%_of_r²SCAN's_distance": {"ZBL": 0.5, "Kr–C": -5.0, "Molière": -0.2}, "of_the_methods_but_Hartree–Fock": {"spread_in_%_of_r²SCAN's_distance": 0.6, "against_ZBL": "all stop the atoms closer together"}}, {"energy_eV": 300, "distance_Å": {"r²SCAN": 0.987, "LDA": 0.983, "PBE0": 0.987, "ωB97M-V": 0.988, "Hartree–Fock": 0.993, "MP2": 0.988, "CCSD(T)": 0.989, "ZBL": 0.973, "Kr–C": 0.931, "Molière": 0.997}, "formulas'_errors_in_%_of_r²SCAN's_distance": {"ZBL": -1.4, "Kr–C": -5.6, "Molière": 1.0}, "of_the_methods_but_Hartree–Fock": {"spread_in_%_of_r²SCAN's_distance": 0.6, "against_ZBL": "all stop the atoms farther apart"}}, {"energy_eV": 1000, "distance_Å": {"r²SCAN": 0.724, "LDA": 0.722, "PBE0": 0.724, "ωB97M-V": 0.725, "Hartree–Fock": 0.727, "ZBL": 0.716, "Kr–C": 0.69, "Molière": 0.75}, "formulas'_errors_in_%_of_r²SCAN's_distance": {"ZBL": -1.1, "Kr–C": -4.7, "Molière": 3.6}, "of_the_methods_but_Hartree–Fock": {"spread_in_%_of_r²SCAN's_distance": 0.3, "against_ZBL": "all stop the atoms farther apart"}}, {"energy_eV": 3000, "distance_Å": {"r²SCAN": 0.524, "LDA": 0.523, "PBE0": 0.524, "ωB97M-V": 0.524, "Hartree–Fock": 0.525, "ZBL": 0.518, "Kr–C": 0.501, "Molière": 0.543}, "formulas'_errors_in_%_of_r²SCAN's_distance": {"ZBL": -1.1, "Kr–C": -4.3, "Molière": 3.8}, "of_the_methods_but_Hartree–Fock": {"spread_in_%_of_r²SCAN's_distance": 0.2, "against_ZBL": "all stop the atoms farther apart"}}]}, "momentum_transfer_cross_section": {"about": "The classical scattering integral of 1 − cos θ over the impact area, at that energy in the centre-of-mass frame, by our own quadrature. A calculated curve counts only where it's positive, so the pair's attraction is left out. The nuclear stopping is the energy that the moving atom loses to one at rest, integrated over the impact area, and so is that area times half its loss in a head-on collision. It's for the elements' mean masses, and leaves out electronic stopping.", "values": [{"energy_eV": 100, "area_Å²": {"r²SCAN": 5.44, "LDA": 5.39, "PBE0": 5.44, "ωB97M-V": 5.45, "Hartree–Fock": 5.51, "MP2": 5.42, "CCSD(T)": 5.44, "ZBL": 5.6, "Kr–C": 4.94, "Molière": 5.38}, "formulas'_errors_in_%_of_r²SCAN's_area": {"ZBL": 3.0, "Kr–C": -9.2, "Molière": -1.1}, "nuclear_stopping": {"Cd on Sb": {"energy_in_the_laboratory_eV": 192, "eV_Å²": {"r²SCAN": 522.0, "ZBL": 538.0}}, "Sb on Cd": {"energy_in_the_laboratory_eV": 208, "eV_Å²": {"r²SCAN": 566.0, "ZBL": 582.0}}}}, {"energy_eV": 300, "area_Å²": {"r²SCAN": 3.58, "LDA": 3.55, "PBE0": 3.58, "ωB97M-V": 3.58, "Hartree–Fock": 3.61, "MP2": 3.58, "CCSD(T)": 3.59, "ZBL": 3.5, "Kr–C": 3.19, "Molière": 3.6}, "formulas'_errors_in_%_of_r²SCAN's_area": {"ZBL": -2.2, "Kr–C": -10.8, "Molière": 0.8}, "nuclear_stopping": {"Cd on Sb": {"energy_in_the_laboratory_eV": 577, "eV_Å²": {"r²SCAN": 1030.0, "ZBL": 1010.0}}, "Sb on Cd": {"energy_in_the_laboratory_eV": 625, "eV_Å²": {"r²SCAN": 1120.0, "ZBL": 1090.0}}}}, {"energy_eV": 1000, "area_Å²": {"r²SCAN": 2.02, "LDA": 2.01, "PBE0": 2.02, "ωB97M-V": 2.02, "Hartree–Fock": 2.03, "ZBL": 1.96, "Kr–C": 1.82, "Molière": 2.13}, "formulas'_errors_in_%_of_r²SCAN's_area": {"ZBL": -2.9, "Kr–C": -10.0, "Molière": 5.5}, "nuclear_stopping": {"Cd on Sb": {"energy_in_the_laboratory_eV": 1923, "eV_Å²": {"r²SCAN": 1940.0, "ZBL": 1880.0}}, "Sb on Cd": {"energy_in_the_laboratory_eV": 2083, "eV_Å²": {"r²SCAN": 2100.0, "ZBL": 2040.0}}}}, {"energy_eV": 3000, "area_Å²": {"r²SCAN": 1.1, "LDA": 1.09, "PBE0": 1.1, "ωB97M-V": 1.1, "Hartree–Fock": 1.1, "ZBL": 1.06, "Kr–C": 0.995, "Molière": 1.18}, "formulas'_errors_in_%_of_r²SCAN's_area": {"ZBL": -3.0, "Kr–C": -9.3, "Molière": 7.6}, "nuclear_stopping": {"Cd on Sb": {"energy_in_the_laboratory_eV": 5770, "eV_Å²": {"r²SCAN": 3160.0, "ZBL": 3070.0}}, "Sb on Cd": {"energy_in_the_laboratory_eV": 6249, "eV_Å²": {"r²SCAN": 3420.0, "ZBL": 3320.0}}}}]}, "electronic_states": {"about": "In r²SCAN. The screening is the energy as a share of the bare nuclei's repulsion. The spin is the excess of electrons with one spin over those with the other, or 2S. Where S² is well over S(S + 1), the determinant mixes several spin states, and its spin needn't be the true ground state's. Other methods' spins are given where their lowest configuration's differs. A dipole is positive if the second atom's end is. The next configuration's energy is over the lowest's, and is given only where one that was run lies within 1 eV. It has to differ in its numbers of σ, π, δ or φ electrons, or of doubly filled orbitals.", "values": [{"distance_Å": 0.35, "screening": 0.0909, "electrons": "37 σ, 38 π, 20 δ, 4 φ", "spin": 3, "S²": 3.76, "highest_filled_level_eV": -4.77, "dipole_D": -0.33, "spin_in_other_methods": {"LDA": 1, "ωB97M-V": 1}, "next_configuration_eV": 0.12, "starts_tried": 10}, {"distance_Å": 0.4, "screening": 0.0721, "electrons": "37 σ, 38 π, 20 δ, 4 φ", "spin": 3, "S²": 3.76, "highest_filled_level_eV": -5.04, "dipole_D": -0.47, "next_configuration_eV": 0.34, "starts_tried": 13}, {"distance_Å": 0.45, "screening": 0.0589, "electrons": "37 σ, 38 π, 20 δ, 4 φ", "spin": 3, "S²": 3.76, "highest_filled_level_eV": -5.31, "dipole_D": -0.72, "spin_in_other_methods": {"LDA": 1}, "next_configuration_eV": 0.16, "starts_tried": 16}, {"distance_Å": 0.5, "screening": 0.0488, "electrons": "37 σ, 40 π, 20 δ, 2 φ", "spin": 1, "S²": 1.75, "highest_filled_level_eV": -5.46, "dipole_D": -0.78, "spin_in_other_methods": {"PBE0": 3, "Hartree–Fock": 3}, "next_configuration_eV": 0.08, "starts_tried": 23}, {"distance_Å": 0.6, "screening": 0.0333, "electrons": "38 σ, 40 π, 20 δ, 1 φ", "spin": 1, "S²": 0.75, "highest_filled_level_eV": -3.29, "dipole_D": 0.43, "spin_in_other_methods": {"Hartree–Fock": 3}, "next_configuration_eV": 0.9, "starts_tried": 22}, {"distance_Å": 0.7, "screening": 0.0225, "electrons": "38 σ, 44 π, 17 δ", "spin": 1, "S²": 0.76, "highest_filled_level_eV": -2.19, "dipole_D": 0.56, "next_configuration_eV": 0.19, "starts_tried": 12}, {"distance_Å": 0.8, "screening": 0.0156, "electrons": "39 σ, 44 π, 16 δ", "spin": 1, "S²": 0.76, "highest_filled_level_eV": -1.51, "dipole_D": 0.66, "next_configuration_eV": 0.17, "starts_tried": 10}, {"distance_Å": 0.9, "screening": 0.0112, "electrons": "39 σ, 44 π, 16 δ", "spin": 1, "S²": 0.75, "highest_filled_level_eV": -1.4, "dipole_D": -6.15, "next_configuration_eV": 0.95, "starts_tried": 8}, {"distance_Å": 1.0, "screening": 0.00803, "electrons": "39 σ, 44 π, 16 δ", "spin": 1, "S²": 0.76, "highest_filled_level_eV": -4.5, "dipole_D": 0.71, "starts_tried": 7}, {"distance_Å": 1.1, "screening": 0.00568, "electrons": "39 σ, 44 π, 16 δ", "spin": 1, "S²": 0.76, "highest_filled_level_eV": -6.48, "dipole_D": 0.13, "starts_tried": 6}, {"distance_Å": 1.2, "screening": 0.00399, "electrons": "39 σ, 44 π, 16 δ", "spin": 1, "S²": 0.76, "highest_filled_level_eV": -6.0, "dipole_D": -0.29, "next_configuration_eV": 0.32, "starts_tried": 6}, {"distance_Å": 1.3, "screening": 0.00279, "electrons": "40 σ, 43 π, 16 δ", "spin": 1, "S²": 0.76, "highest_filled_level_eV": -5.83, "dipole_D": -0.1, "next_configuration_eV": 0.39, "starts_tried": 6}, {"distance_Å": 1.4, "screening": 0.00196, "electrons": "40 σ, 43 π, 16 δ", "spin": 1, "S²": 0.76, "highest_filled_level_eV": -5.55, "dipole_D": -0.57, "next_configuration_eV": 0.88, "starts_tried": 8}, {"distance_Å": 1.5, "screening": 0.00137, "electrons": "40 σ, 43 π, 16 δ", "spin": 1, "S²": 0.76, "highest_filled_level_eV": -5.35, "dipole_D": -0.98, "starts_tried": 9}, {"distance_Å": 1.6, "screening": 0.000964, "electrons": "40 σ, 43 π, 16 δ", "spin": 1, "S²": 0.76, "highest_filled_level_eV": -5.2, "dipole_D": -1.34, "starts_tried": 10}, {"distance_Å": 1.8, "screening": 0.000466, "electrons": "40 σ, 43 π, 16 δ", "spin": 1, "S²": 0.76, "highest_filled_level_eV": -4.94, "dipole_D": -1.98, "starts_tried": 11}, {"distance_Å": 2.0, "screening": 0.000211, "electrons": "40 σ, 43 π, 16 δ", "spin": 1, "S²": 0.76, "highest_filled_level_eV": -4.71, "dipole_D": -2.5, "next_configuration_eV": 0.87, "starts_tried": 13}, {"distance_Å": 2.2, "screening": 8.44e-05, "electrons": "40 σ, 43 π, 16 δ", "spin": 1, "S²": 0.76, "highest_filled_level_eV": -4.5, "dipole_D": -2.93, "spin_in_other_methods": {"Hartree–Fock": 3}, "next_configuration_eV": 0.41, "starts_tried": 15}, {"distance_Å": 2.4, "screening": 2.9e-05, "electrons": "40 σ, 43 π, 16 δ", "spin": 1, "S²": 0.76, "highest_filled_level_eV": -4.33, "dipole_D": -3.25, "spin_in_other_methods": {"Hartree–Fock": 3, "MP2": 3}, "next_configuration_eV": 0.01, "starts_tried": 16}, {"distance_Å": 2.6, "screening": -9.52e-06, "electrons": "41 σ, 42 π, 16 δ", "spin": 3, "S²": 3.76, "highest_filled_level_eV": -4.43, "dipole_D": -0.15, "next_configuration_eV": 0.32, "starts_tried": 14}, {"distance_Å": 2.8, "screening": -2.57e-05, "electrons": "41 σ, 42 π, 16 δ", "spin": 3, "S²": 3.77, "highest_filled_level_eV": -4.58, "dipole_D": -0.39, "next_configuration_eV": 0.6, "starts_tried": 14}]}, "convergence_with_the_basis": [{"distance_Å": 0.5, "r²SCAN_eV": {"double_zeta": 3472.5, "triple_zeta": 3439.4, "quadruple_zeta": 3416.8}, "triple_over_quadruple_in_%": 0.7}, {"distance_Å": 1.0, "r²SCAN_eV": {"double_zeta": 287.6, "triple_zeta": 283.1, "quadruple_zeta": 282.1}, "triple_over_quadruple_in_%": 0.4}, {"distance_Å": 1.5, "r²SCAN_eV": {"double_zeta": 32.83, "triple_zeta": 32.29, "quadruple_zeta": 32.16}, "triple_over_quadruple_in_%": 0.4}, {"distance_Å": 2.0, "r²SCAN_eV": {"double_zeta": 3.865, "triple_zeta": 3.72, "quadruple_zeta": 3.683}, "triple_over_quadruple_in_%": 1.0}], "against_VASP": {"about": "How close VASP's PAW files can come. These are other runs than those above: r²SCAN without spin and with Fermi smearing of 0.3 eV, for the pair and its atoms, so that both codes treat spin and occupations alike. The values are free energies. VASP had its PBE-made files, a cubic box of 11 Å and the stated cutoff. Its error is against PySCF with all electrons, and includes those of its frozen cores, its overlapping spheres, its cutoff and its box, and that of PySCF's basis. The box's reached 3.5% in tests with Cs, at 3 eV. VASP's error is given as a percentage only where the all-electron repulsion is over 3 eV. A null is a run that didn't converge or finish, as VASP's may not where its spheres overlap far.", "values": [{"distance_Å": 1.1, "all_electrons_eV": 181.3, "VASP_eV": {"Cd and Sb at 400 eV": 58.87, "Cd_sv_GW and Sb_sv_GW at 900 eV": 177.6}, "error_in_%": {"Cd and Sb at 400 eV": -67.5, "Cd_sv_GW and Sb_sv_GW at 900 eV": -2.1}}, {"distance_Å": 1.2, "all_electrons_eV": 116.1, "VASP_eV": {"Cd and Sb at 400 eV": 48.03, "Cd_sv_GW and Sb_sv_GW at 900 eV": 114.6}, "error_in_%": {"Cd and Sb at 400 eV": -58.6, "Cd_sv_GW and Sb_sv_GW at 900 eV": -1.2}}, {"distance_Å": 1.3, "all_electrons_eV": 74.6, "VASP_eV": {"Cd and Sb at 400 eV": 39.18, "Cd_sv_GW and Sb_sv_GW at 900 eV": 74.93}, "error_in_%": {"Cd and Sb at 400 eV": -47.5, "Cd_sv_GW and Sb_sv_GW at 900 eV": 0.4}}, {"distance_Å": 1.4, "all_electrons_eV": 48.19, "VASP_eV": {"Cd and Sb at 400 eV": 31.11, "Cd_sv_GW and Sb_sv_GW at 900 eV": 48.76}, "error_in_%": {"Cd and Sb at 400 eV": -35.4, "Cd_sv_GW and Sb_sv_GW at 900 eV": 1.2}}, {"distance_Å": 1.5, "all_electrons_eV": 31.22, "VASP_eV": {"Cd and Sb at 400 eV": 23.67, "Cd_sv_GW and Sb_sv_GW at 900 eV": 31.49}, "error_in_%": {"Cd and Sb at 400 eV": -24.2, "Cd_sv_GW and Sb_sv_GW at 900 eV": 0.9}}, {"distance_Å": 1.6, "all_electrons_eV": 20.17, "VASP_eV": {"Cd and Sb at 400 eV": 17.14, "Cd_sv_GW and Sb_sv_GW at 900 eV": 20.24}, "error_in_%": {"Cd and Sb at 400 eV": -15.0, "Cd_sv_GW and Sb_sv_GW at 900 eV": 0.3}}, {"distance_Å": 1.8, "all_electrons_eV": 8.056, "VASP_eV": {"Cd and Sb at 400 eV": 7.697, "Cd_sv_GW and Sb_sv_GW at 900 eV": 8.03}, "error_in_%": {"Cd and Sb at 400 eV": -4.5, "Cd_sv_GW and Sb_sv_GW at 900 eV": -0.3}}, {"distance_Å": 2.0, "all_electrons_eV": 2.658, "VASP_eV": {"Cd and Sb at 400 eV": 2.631, "Cd_sv_GW and Sb_sv_GW at 900 eV": 2.634}}, {"distance_Å": 2.2, "all_electrons_eV": 0.284, "VASP_eV": {"Cd and Sb at 400 eV": 0.294, "Cd_sv_GW and Sb_sv_GW at 900 eV": 0.271}}, {"distance_Å": 2.4, "all_electrons_eV": -0.679, "VASP_eV": {"Cd and Sb at 400 eV": -0.668, "Cd_sv_GW and Sb_sv_GW at 900 eV": -0.683}}]}, "run_times": ["a free atom's levels in PySCF, in r²SCAN and then Hartree–Fock, to choose its frozen core, 2 runs (1 atoms): 3 to 17 s each on 16 vCPUs (AMD EPYC).", "all-electron runs of a free atom in PySCF: a search of its configurations in r²SCAN, and then LDA, PBE0, ωB97M-V, Hartree–Fock, MP2 and CCSD(T), 2 runs (1 atoms): 19 to 137 s each on 16 vCPUs (AMD EPYC, Intel Xeon).", "all-electron runs of the pair at each distance in PySCF: a search of its configurations in r²SCAN, and then LDA, PBE0, ωB97M-V, Hartree–Fock, MP2 and CCSD(T) (2 atoms): 3,727 s on 32 vCPUs (Intel Xeon).", "a search of the pair's configurations, in all-electron Hartree–Fock in PySCF (2 atoms): 1,687 s on 16 vCPUs (AMD EPYC).", "all-electron r²SCAN single points without spin in PySCF, of the pair and its atoms (2 atoms): 167 s on 16 vCPUs (AMD EPYC)."]}